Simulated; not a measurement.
{"formula": "Mg3Nb2O8", "space_group": "Cmce", "property": "point defect", "of": {"defect": "Nb on Mg's site", "site": ["Mg", "4a", 0, 0, 0]}, "method": {"name": "DD-RSH-CAM supercell at one k-point, with the atoms held where r²SCAN left them after a search in PBEsol, and corrected for its size", "program": "VASP 6.6.1, with our DFT code for the band gap and the permittivities, and pydefect 0.10.1 for the correction"}, "notes": ["Where Nb has a partly filled d or f shell, its levels are less sure, since its structures and spins come from semilocal functionals, and a hybrid too can misplace such a shell.", "Each charge's spin was chosen at a k-point that splits degenerate levels, and in PBEsol unless another came close there, so a higher one may be the true one. Only the nearest neighbours are listed, so longer bonds may be left out.", "The remaining notes are on the crystal's structure and ground state.", "In a wide-gap oxide of Ti, V, Nb, Ta, Mo or W, the gap in r²SCAN is typically 0 to 15% below the measured edge of absorption, by our tests."], "caution": "Some of these results are doubtful; see the notes after them.", "values": {"host_band_gap_eV": 7.95, "stable_charges": null, "transition_levels": [{"charges": "+3/+2", "above_valence_band_eV": 2.98, "below_conduction_band_eV": 4.97}, {"charges": "+2/+1", "above_valence_band_eV": 4.34, "below_conduction_band_eV": 3.61}, {"charges": "+1/0", "above_valence_band_eV": 5.78, "below_conduction_band_eV": 2.17}, {"charges": "0/-2", "above_valence_band_eV": null, "below_conduction_band_eV": null}, {"charges": "-2/-3", "above_valence_band_eV": 6.94, "below_conduction_band_eV": 1.01}]}, "structure": {"cell": {"a": 6.124, "b": 11.861, "c": 8.574}, "sites": [["Mg", "4a", 0, 0, 0], ["Mg", "8e", 0.25, 0.1305, 0.25], ["Nb", "8f", 0, 0.1246, 0.6176], ["O", "8f", 0, 0.0012, 0.2423], ["O", "8f", 0, 0.2434, 0.2322], ["O", "16g", 0.2418, 0.1162, 0.4917]], "relaxed_in": "r²SCAN", "starting_structure": "a guess, made by putting other elements into another crystal's structure, and relaxing or resizing it with learned potentials"}, "ground_state": {"method": "r²SCAN", "program": "our DFT code", "energy_above_hull_meV_per_atom": 46, "magnetic_order": "none"}, "notes_on_the_results": {"notes": ["Charges from +3 to −3 were calculated, in a supercell of 78 atoms whose images lie 10.5 Å apart. There, at one mean-value k-point, away from Γ, VASP relaxed 33 defect structures with PBEsol, and then, with r²SCAN, the best at each charge that the defect held. A relaxation stops, often at its first step in the second functional, once it is predicted to gain under 4 meV more in the first or 8 meV in the second, and that gain is counted. One that runs out of steps may have up to 50 meV left. The size correction (after Kumagai and Oba) uses a static permittivity of 8.1 to 9.1 by axis. Of two sites it is on the one that is lowest at a charge of +3, by 0.06 eV in PBEsol. Its other charges were started only there, and on another site its levels may differ.", "VASP then ran DD-RSH-CAM on seven of the defect's structures and on the perfect cell, with the atoms held. Those are the states that were stable in r²SCAN or might become so, with any other spin that lay lowest in PBEsol but that neither of the two could hold, and the hybrid hasn't tested any other charge. The valence-band top is the perfect cell's highest level, moved by r²SCAN's step from its k-point to the true top, and the gap of 7.9 eV is DD-RSH-CAM's by our DFT code. DD-RSH-CAM's share of exact exchange falls from 100% at short range to 29% at long range, which is the inverse of the crystal's electronic permittivity, and is half way between at 0.3 Å. Where a band edge is made of d levels whose shell isn't full, DD-RSH-CAM's gap can be far too wide: by 1 to 3 eV in the monoxides from MnO to NiO (Liu et al., 2020, J. Phys.: Condens. Matter 32, 015502). In our tests it is 0.7 eV too wide in TiO₂, whose shell is empty, and in LiCoO₂, whose cobalt has no moment, it is 6.5 eV where HSE06 gives 4.2.", "At a charge of −1 it was run only without spin, between two states that have spin. So a lower state there may have been missed, and the level that skips it isn't settled.", "As the Fermi level rises through the gap, the defect's charge seems to go from +3 to +2, then +1, then 0, then −2, then −3. (+3/+2) lies 2.98 eV above the valence-band top and 4.97 eV below the conduction-band bottom. (+2/+1) lies 4.34 eV above the valence-band top and 3.61 eV below the conduction-band bottom. (+1/0) lies 5.78 eV above the valence-band top and 2.17 eV below the conduction-band bottom. (0/−2) isn't settled, and came out 6.54 eV above the valence-band top and 1.41 eV below the conduction-band bottom. It takes more than one electron at once, but there the charge −1 lies 0.06 eV higher, so near that a negative U isn't shown. (−2/−3) lies 6.94 eV above the valence-band top and 1.01 eV below the conduction-band bottom.", "Counting from the valence-band top, the study from r²SCAN's energies, in HSE06's gap of 6.1 eV, has (+3/+2) at 2.32 eV; (+2/+1) at 3.32 eV; (+1/0) at 4.33 eV; (0/−1) at 4.98 eV; (−1/−2) at 5.16 eV; (−2/−3) at 5.70 eV. That puts (+3/+2) 3.79 eV, (+2/+1) 2.79 eV, (+1/0) 1.78 eV, (0/−1) 1.13 eV, (−1/−2) 0.95 eV and (−2/−3) 0.41 eV below HSE06's conduction-band bottom.", "At a charge of +3, it has 6 O at 2.01 Å, where Mg had 6 O at 2.09 Å. At a charge of +2, with one unpaired electron and 91% of the atoms' spin on one Nb, it has 6 O at 2.05 to 2.09 Å, where Mg had 6 O at 2.09 Å. At a charge of +1, with two unpaired electrons and 89% of the atoms' spin on one Nb, it has 6 O at 2.11 to 2.16 Å, where Mg had 6 O at 2.09 Å. At a charge of 0, with three unpaired electrons and 77% of the atoms' spin on one Nb, it has 6 O at 2.16 Å, where Mg had 6 O at 2.09 Å. At a charge of −2, with one unpaired electron and 67% of the atoms' spin on one Nb, it has 6 O at 2.07 to 2.47 Å, where Mg had 6 O at 2.09 Å, and lies 0.6 Å off the site.", "At a charge of −1, DD-RSH-CAM leaves a force of 0.9 eV/Å, net of any in the perfect cell, on an atom of a localised state that misses being stable by 0.06 eV, so that state might gain up to some tenths of an eV by relaxing.", "In r²SCAN another spin lay about as low at a charge of −1. The hybrid may not have been run with that spin, so such a charge may be more stable than it seems here.", "In the study in r²SCAN, the last electron at a charge of −3 is bound hardly more deeply, if at all, than one that traps itself in the perfect crystal, which gains 0.91 eV with its self-interaction avoided. So it may belong or pass to the host, and that charge may not be stable."], "on_the_method": {"known_error": "This sort of defect wasn't checked systematically, but donors' levels deeper than 0.1 eV were 0.4 eV from measured ones on average, and anion vacancies' 0.2 eV."}}, "run_times": {"this_property": ["Our DFT code, r²SCAN DFPT permittivity and Born charges with their ground state (26 atoms, 45 k-points, further k-points of its own for the field's response): 17 s on 16 vCPUs (AMD EPYC).", "Our DFT code, RPA@r²SCAN dielectric matrix at one q-point with its ground state (26 atoms, 3 k-points, 1,299 empty bands, 150 eV screening cutoff): 47 s on 16 vCPUs (Intel Xeon).", "Our DFT code, DD-RSH-CAM single point (26 atoms, 3×3×3 k-mesh): 43 s on 16 vCPUs (Intel Xeon).", "Our DFT code, DD-RSH-CAM's screened stand-in single point with band energies (26 atoms, 3×3×3 k-mesh, bands at 4 k-points): 2.8 min on 16 vCPUs (Intel Xeon).", "Our DFT code, r²SCAN single point (26 atoms, 45 k-points): 11 s on 4 vCPUs (Intel Xeon).", "Our DFT code, HSE06 single point with band energies (26 atoms, 3×3×3 k-mesh, bands at 4 k-points): 2.0 min on 16 vCPUs (Intel Xeon).", "Our DFT code, r²SCAN single point with band energies (26 atoms, 90 k-points, bands at 4 k-points): 23 s on 4 vCPUs (Intel Xeon).", "Our DFT code, r²SCAN DFPT Γ-point phonons, permittivity and Born charges with their ground state (26 atoms, 45 k-points, further k-points of its own for the field's response): 55 s on 16 vCPUs (AMD EPYC).", "pydefect, finite-size charge corrections, 41 runs: 2 to 3 s each on 4 vCPUs, summing to 87 s.", "Its runs, timed or not, include those on the perfect crystal, and the semilocal search for the defect's structures."]}}